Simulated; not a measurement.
{"formula": "V2RhPd2", "space_group": "I4/mmm", "property": "magnetic ordering temperature, exchange couplings and magnons", "method": {"name": "r²SCAN linear response, with a classical Monte Carlo", "program": "The DFT code and UppASD 6.0.2"}, "notes": ["The spins are turned slightly, with all the electrons free to relax, and the energy is mapped on E = −Σ J e·e over pairs of unit vectors, so a positive J favours parallel spins.", "The model leaves out anisotropy, which can hold a collinear order against a small gain.", "The Curie–Weiss temperature is much rougher than an ordering temperature, and can have the wrong sign where couplings compete.", "A coupling's neighbours are the number of such pairs that an atom of its first site has, on average."], "caution": "Some of these results are doubtful; see the notes after them.", "values": {"neel_temperature_K": null, "mean_field_temperature_K": null, "curie_weiss_temperature_K": -465, "model_keeps_the_order": false, "magnon_bandwidth_meV": null, "mean_spins_with_what_they_induce_μB": {"V": 0.86}, "chief_couplings": [{"pair": "V–V", "distance_Å": 2.72, "neighbours": 4, "spins": "opposed", "J_meV": -16.6}, {"pair": "V–V", "distance_Å": 3.6, "neighbours": 1, "spins": "parallel", "J_meV": -7.3}, {"pair": "V–V", "distance_Å": 3.85, "neighbours": 4, "spins": "parallel", "J_meV": -4.5}, {"pair": "V–V", "distance_Å": 4.51, "neighbours": 4, "spins": "opposed", "J_meV": -5.2}, {"pair": "V–V", "distance_Å": 5.44, "neighbours": 4, "spins": "parallel", "J_meV": -3.1}, {"pair": "V–V", "distance_Å": 6.09, "neighbours": 8, "spins": "opposed", "J_meV": -1.5}, {"pair": "V–V", "distance_Å": 7.28, "neighbours": 8, "spins": "half opposed", "J_meV": -0.32}, {"pair": "V–V", "distance_Å": 8.17, "neighbours": 4, "spins": "opposed", "J_meV": 2.7}]}, "structure": {"cell": {"a": 2.722, "c": 18.93}, "sites": [["V", "4e", 0, 0, 0.405], ["Rh", "2a", 0, 0, 0], ["Pd", "4e", 0, 0, 0.1945]], "relaxed_in": "r²SCAN", "starting_structure": "a calculated one from the Alexandria database"}, "ground_state": {"method": "r²SCAN", "program": "dft", "energy_above_hull_meV_per_atom": 24, "magnetic_order": "antiferromagnetic"}, "notes_on_the_results": {"notes": ["The state that began with all its spins parallel has lost its moments, and lies 23 meV per spin above this order in r²SCAN, which is far less than parallel spins do in the model. So its spins don't follow the model, and none of these values can be relied on.", "In this calculation it is a metal.", "All of one atom's couplings add up to: V +51.5 meV. In such a sum each counts as positive where it favours this order. The model fades them out between 12 and 24 Å, and each sum is of the faded ones, though the chief couplings are given whole. In the model, parallel spins lie 86 meV per spin above this order, with the structure held.", "Cooled in UppASD, the model ends in a spiral or canted state, 1.6 meV per spin below this order. That gain is 5.8% of the cooled state's energy. In that state the V–V pairs at 2.72 Å that are opposed in this order have a mean cosine of −0.81, and the V–V pairs at 8.17 Å that are opposed in this order have a mean cosine of +0.31.", "In a classical Monte Carlo (UppASD) the cooled state orders at 98 K, against 214 K in mean field. Since that state isn't the collinear order that was calculated, neither of its temperatures is given as a value. Couplings from small turns may not hold so far from the calculated order, so they suggest only that turning some spins would lower it. In one direction its order has next to no stiffness, since its layers or chains are hardly coupled or since couplings cancel, and a lone layer or chain of such spins never quite orders. So the Monte Carlo's figure is only an estimate: the temperature at which the order spreads across the finite sample that was simulated, or across one of its layers. Whether and where the real crystal orders would depend on its anisotropy and on quantum fluctuations, which are left out.", "The response is on a k-mesh of 800 points, with a smearing of 0.1 eV.", "A metal's distant couplings converge slowly. In our test on 142 metals of up to 16 atoms, by the force theorem, a k-mesh 1.5 times as fine, with the couplings faded out by 36 Å, changed the mean-field temperature by a median 1%. It changed those stiffnesses and magnon speeds that we would give as values by a median 3%, and one in ten by over 14%, and it reversed the order's stability against small turns in 9 of the metals.", "The remaining notes are on the crystal's structure and ground state.", "Only some starts reach its moments, and DFT often gives such a metal moments that the real one lacks, so this one's may not be real."]}, "run_times": {"this_property": ["r²SCAN single point (10 atoms, 100 k-points, spin-polarised, light settings): 15 s on 4 vCPUs (AMD EPYC).", "r²SCAN single point with exchange couplings (10 atoms, 800 k-points, spin-polarised): 8.5 min on 16 vCPUs (Intel Xeon).", "UppASD, classical Heisenberg Monte Carlo temperature scan with the model's ground state (4 spins and 3,338 couplings per cell, supercells of some thousands of spins): 10 min on 4 vCPUs (AMD EPYC).", "Together these used 3.0 vCPU-hours."]}}